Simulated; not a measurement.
{"formula": "HfIrGe", "space_group": "P-62m", "property": "orbital make-up of the electronic states", "method": {"name": "r²SCAN, with Löwdin's projections of the states", "program": "our DFT code", "known_error": "In our tests on 61 crystals, our DFT code and VASP agreed within 0.05 eV on a centre and 1 point on a share nine times in ten, but another choice of orbitals often changes a share by 10 to 60% of itself, and typically moves a centre by 0.1 eV, or by 0.3 for an early metal's d and 0.7 for a metal's p."}, "notes": ["Our DFT code projects the states on free atoms' orbitals, made orthogonal by Löwdin's method, and our own script averages over energy, so counts and shares are approximate.", "A shell's centre is the mean energy of the middle 80% of its filled states, over all its element's atoms, and its marks are the means around their 10% and 90% points. Its count includes its share of the bonds, so a formally empty shell has one too.", "Energies are from the Fermi level, and states are counted down to −12 eV, or −17 for Hf 5d, Ge 4s and Ge 4p. A shell may have gaps between its marks, so its centre is a mean and needn't be a level. Weight in a distant band can pull a mark far out, and the centre too.", "Densities of states are of both spins, and are converged to about 5%, except beside narrow peaks and in dips. Those at the Fermi level are averaged over about 0.1 eV, so beside a steep edge they take in its tail.", "The rest of the states lies in shells that aren't named, such as most elements' outer s, or in no orbital, as between the atoms. Most metals' empty p shells aren't projected on, so their neighbours' counts and shares take in part of that weight.", "These states are calculated without spin–orbit coupling, which would split Hf 5d and Ir 5d."], "caution": "The crystal's structure or ground state is in some doubt; see the notes after the results.", "structure": {"cell": {"a": 6.99, "c": 3.609}, "sites": [["Hf", "3f", 0.3934, 0, 0], ["Ir", "1a", 0, 0, 0], ["Ir", "2d", "1/3", "2/3", 0.5], ["Ge", "3g", 0.7359, 0, 0.5]], "relaxed_in": "r²SCAN", "starting_structure": "a calculated one from the Open Quantum Materials Database"}, "values": {"filled_shells": {"Hf 5d": {"electrons_per_atom": 2.9, "centre_eV": -3.36, "lower_mark_eV": -7.4, "upper_mark_eV": -0.7}, "Ir 5d": {"electrons_per_atom": 8.0, "centre_eV": -3.58, "lower_mark_eV": -5.5, "upper_mark_eV": -1.6}, "Ge 4s": {"electrons_per_atom": 1.3, "centre_eV": -9.83, "lower_mark_eV": -11.6, "upper_mark_eV": -4.4}, "Ge 4p": {"electrons_per_atom": 3.0, "centre_eV": -4.15, "lower_mark_eV": -7.1, "upper_mark_eV": -1.0}}, "states_at_the_fermi_level_per_eV_per_atom": 0.13, "mean_states_per_eV_per_atom_in_ranges_from_the_fermi_level": {"−1.5 to 0 eV": 0.47, "−0.3 to 0 eV": 0.25, "0 to 0.3 eV": 0.12, "0 to 1.5 eV": 0.49}, "shares_at_the_fermi_level_percent": {"Hf 5d": 41, "Ir 5d": 32, "Ge 4p": 9, "Ge 4s": 2, "the rest": 17}, "states_at_the_fermi_level_per_eV_per_atom_of_its_element": {"Hf 5d": 0.16, "Ir 5d": 0.13, "Ge 4s": 0.006, "Ge 4p": 0.034}}, "ground_state": {"method": "r²SCAN", "program": "our DFT code", "energy_above_hull_meV_per_atom": 15, "magnetic_order": "none"}, "notes_on_the_results": {"notes": ["Within 1.5 eV of the Fermi level the density of states, per eV and atom and averaged over about 0.1 eV, is highest (1.05) at +1.40 eV. Within 1.5 eV of the Fermi level it is lowest (0.12) at +0.10 eV.", "The remaining notes are on the crystal's structure and ground state.", "The crystal lies 15 meV per atom above another structure of this formula, one from the Materials Project in space group Pnma."]}, "run_times": {"this_property": ["Our DFT code, r²SCAN single point with density of states (9 atoms, 360 k-points, 2,178-point k-mesh for the density of states): 17 s on 16 vCPUs (AMD EPYC)."]}}